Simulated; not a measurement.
{"formula": "Tl3La2PuS6", "space_group": "C2/m", "property": "refractive index and optical absorption", "method": {"name": "r²SCAN+rVV10 by independent particles, moved to HSE06's gap, without excitons, local fields, phonons or spin–orbit coupling", "program": "dft", "known_error": "We have no test on magnets, and in our tests on 54 other crystals with direct gaps over 1.2 eV, it missed the refractive index measured below the gap by 3% on average."}, "notes": ["Spin–orbit coupling, which is left out, splits a partly filled f shell, and may change the gap and this spectrum markedly.", "The onsets share the error of HSE06's gap. We have no test on such magnets, and in our tests on four magnetic dioxides of actinides HSE06 missed the measured gap by 0.3 eV on average.", "The remaining notes are on the crystal's structure and ground state.", "A partly filled 5f shell has several states in r²SCAN, and a calculation can end in one that is up to 0.1 eV per atom above the lowest, with another gap and another ranking of the magnetic orders.", "r²SCAN puts the filled 5f levels of plutonium too high and the empty ones too low, so the real gap may be much wider than r²SCAN's.", "With spin–orbit coupling a gap in r²SCAN+rVV10 is usually too narrow, so it needn't be nearer the real one than the gap without.", "r²SCAN+rVV10 can choose the wrong magnetic order, or give one to a crystal that really has none."], "caution": "Some of these results are doubtful; see the notes after them.", "values": {"refractive_index_at_long_wavelengths": 2.4, "electronic_permittivity": 5.75, "refractive_index_at_589_nm": 2.51, "refractive_index_at_589_nm_by_polarisation": {"nearly perpendicular to the ab plane": 2.48, "at 5° from b": 2.52, "at 7° from a": 2.53}, "birefringence_at_long_wavelengths": 0.031, "birefringence_at_589_nm": 0.045, "abbe_number": null, "onset_of_direct_absorption_at_1_per_μm_eV": 3.41, "onset_above_band_gap_eV": 0.82, "onset_of_direct_absorption_at_10_per_μm_eV": 3.76, "direct_absorption_at_589_nm_per_μm": 0, "efficiency_of_an_ideal_solar_cell_0.5_μm_thick_by_direct_absorption_percent": 2.9}, "structure": {"cell": {"a": 7.298, "b": 12.599, "c": 7.747, "beta": 108.23}, "sites": [["Tl", "2a", 0, 0, 0], ["Tl", "4g", 0, 0.3326, 0], ["La", "4h", 0, 0.1665, 0.5], ["Pu", "2d", 0, 0.5, 0.5], ["S", "4i", 0.2442, 0, 0.7082], ["S", "8j", 0.231, 0.3377, 0.7053]], "relaxed_in": "r²SCAN+rVV10", "starting_structure": "a calculated one from the Alexandria database"}, "ground_state": {"method": "r²SCAN+rVV10", "program": "dft", "energy_above_hull_meV_per_atom": 9, "magnetic_order": "antiferromagnetic"}, "notes_on_the_results": {"notes": ["Every transition is moved up by 1.68 eV, which makes the least direct gap 2.65 eV, as in HSE06. The band gap in HSE06 is 2.59 eV, and without phonons nothing is absorbed between the two.", "The transition across r²SCAN+rVV10's least direct gap is forbidden or nearly so: its Kane energy 2|p|²/m is under 0.01 eV. The first transition at that point whose mean Kane energy is 1 eV or more lies 2.63 eV higher.", "Direct absorption that is under 1 per μm, but can still matter in a thick piece, begins at the least direct gap of 2.65 eV.", "Some polarisation reaches 1 per μm at 2.77 eV, but from 2.86 to 3.34 eV none does, and only at 3.46 eV do they all. The first polarisation lies at 41° from b and the last at 34° from c, 24° apart. In between, the strongest absorption falls back to 0.01 per μm, at 3.21 eV.", "Up to 10 eV, the mean ε₂, smoothed by 0.1 eV, has a peak of 12 at 6.2 eV.", "The mean index rises by 0.0915 from 656 to 486 nm, for an Abbe number of 16.5, which doesn't count, since the crystal absorbs at or near those wavelengths.", "Sunlight (AM1.5G) offers 5.2 mA/cm² above the band gap of 2.59 eV, of which a film 500 nm thick on a mirror, with no reflection at its front, absorbs 1.4 by direct transitions. With only the radiative loss of a perfect absorber with that gap, a film's efficiency would be 2.9%. That is as uncertain as the absorption near the edge.", "The shift exceeds the gap that it corrects, so the strength of the absorption near the edge is uncertain. Where that absorption is strong, the index is uncertain too, even at long wavelengths. In a magnet one shift for all transitions is crude, and those within an ion's own shell, which colour many such crystals, are missing. With Tl and Pu, spin–orbit coupling could lower the edge by anything from almost nothing to about 1.2 eV, and no value from this spectrum is corrected for that. If p, d or f levels of Tl and Pu form a band edge, spin–orbit coupling mixes them, which can brighten a weak or forbidden transition, though not one that parity forbids, and can shrink the spread between polarisations. r²SCAN+rVV10 misplaces the f levels of La and Pu, so the transitions from or to them are unreliable.", "A weaker band lies below the main absorption, and the onset at 1 per μm may be either's.", "The remaining notes are on the crystal's structure and ground state.", "The ground state's moments on plutonium are the spins alone, without the orbital moments that spin–orbit coupling brings. The real moments on plutonium, and their order, may be quite different, or they may vanish."]}, "run_times": {"this_property": ["HSE06 single point with band energies, 2 runs (24 atoms, 18 k-points, bands at 7 k-points, spin-polarised): 67 min to 2.6 h each on 32 vCPUs (Intel Xeon).", "PBEsol+U single point, 2 runs (24 atoms, 4 k-points, spin-polarised): 30 to 70 s each on 4 vCPUs (Intel Xeon).", "PBEsol+U search for the lowest filling of the orbitals (24 atoms, 4 k-points, spin-polarised, light settings): 2.7 min on 4 vCPUs (AMD EPYC).", "r²SCAN+rVV10 single point with independent-particle optics, with its SCF unconverged, 4 runs (24 atoms, 90 k-points, spin-polarised): from 3.9 min (192 empty bands) to 18 min (1 k-point for the optics, 109 empty bands) on 16 vCPUs, summing to 41 min.", "r²SCAN+rVV10 single point with independent-particle optics, 2 runs (24 atoms, 90 k-points, spin-polarised): 49 min (1 k-point for the optics, 109 empty bands) and 3.1 h (192 empty bands, k·p interpolation between the k-points) on 32 vCPUs (Intel Xeon).", "Together these used 258 vCPU-hours."]}}